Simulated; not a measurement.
{"formula": "Sc4GaGeN2", "space_group": "P-6m2", "property": "Bader charges", "method": {"name": "r²SCAN, with Bader's analysis of the density", "program": "our DFT code", "known_error": "In our tests on over 100 crystals, our DFT code's and VASP's mean charges of an element differed by 0.01 e in the median, and by about 0.3 e at most, in perchlorates, where our DFT code's match a calculation with all the electrons."}, "notes": ["A Bader charge is not an oxidation state: in a salt it's usually smaller, and in an alloy it also counts how the atoms share the space.", "Our own script averages the atoms' charges, and gives any maximum of the density on a bond between two like atoms of a non-metal or metalloid to those atoms.", "Electrons between the atoms, as in an electride, count as an atom's unless the density has a maximum there."], "structure": {"cell": {"a": 3.23, "c": 13.752}, "sites": [["Sc", "2g", 0, 0, 0.3426], ["Sc", "2h", "1/3", "2/3", 0.1649], ["Ga", "1a", 0, 0, 0], ["Ge", "1d", "1/3", "2/3", 0.5], ["N", "2i", "2/3", "1/3", 0.2544]], "relaxed_in": "r²SCAN", "starting_structure": "a calculated one from the Open Quantum Materials Database"}, "values": {"mean_charges_e": {"Sc": 1.63, "Ga": -1.27, "Ge": -1.26, "N": -1.99}, "mean_basin_volumes_Å3": {"Sc": 10.4, "Ga": 27.3, "Ge": 26.1, "N": 14.6}}, "ground_state": {"method": "r²SCAN", "program": "our DFT code", "energy_above_hull_meV_per_atom": 113, "magnetic_order": "none"}, "run_times": {"this_property": ["Our DFT code, r²SCAN single point with Bader charges (8 atoms, 900 k-points): 18 s on 4 vCPUs (AMD EPYC)."]}}